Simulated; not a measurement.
{"formula": "Nb2NiSeS4", "space_group": "Cmcm", "property": "relaxed structure and formation energy", "method": {"name": "r²SCAN+rVV10", "program": "dft", "known_error": "On layered crystals in our tests, it missed measured formation enthalpies by 0.08 eV per atom and volumes by 1.9% on average. Its competing phases and elements may have used any of our builds. Put on one zero, their energies agreed within 0.13 meV per atom in nine of ten, but about one magnetic run in fifty ended in another state."}, "notes": ["A learned potential took the relaxation's first steps, and DFT finished it. No distortion of lower symmetry was looked for, except any that an order of spins or orbitals brings, so the crystal may be unstable against one.", "The hull is built from a list of measured and predicted phases of these elements, in the same method. Most of those were relaxed by a learned potential and then loosely by DFT, which in a few left the potential's cell as it was.", "In our tests the cohesive energies of 22 transition metals missed by 0.4 eV per atom on average, and a compound carries its elements' errors in proportion.", "A label such as S1 counts that element's sites, in the structure's order.", "The formation energy is relative to ferromagnetic fcc Ni, bcc Nb, trigonal Se and orthorhombic S₈.", "Our list of phases has no other structure of this formula, so none was compared."], "caution": "Some of these results are doubtful; see the notes after them.", "structure": {"cell": {"a": 3.419, "b": 12.283, "c": 15.307}, "sites": [["Ni", "4c", 0, 0.2081, 0.25], ["Nb", "8f", 0, 0.2723, 0.6066], ["Se", "4c", 0, 0.8395, 0.25], ["S", "8f", 0, 0.0935, 0.1404], ["S", "8f", 0, 0.3557, 0.0456]], "relaxed_in": "r²SCAN+rVV10", "before_relaxation": {"source": "a calculated one, made by putting other elements into a structure from the Materials Project or the Crystallography Open Database and relaxing it with the learned potential PET-OMat", "space_group": "Cmcm", "cell": {"a": 3.42, "b": 13.88, "c": 15.264}, "sites": [["Ni", "4c", 0, 0.2135, 0.25], ["Nb", "8f", 0, 0.2705, 0.6045], ["Se", "4c", 0, 0.8335, 0.25], ["S", "8f", 0, 0.1093, 0.1407], ["S", "8f", 0, 0.3466, 0.0465]]}}, "values": {"formation_energy_eV_per_atom": -0.998, "energy_above_hull_meV_per_atom": 65, "cohesive_energy_eV_per_atom": 5.18, "band_gap_eV": 0.0, "states_at_fermi_level_per_eV_per_atom": 0.21, "unenhanced_sommerfeld_coefficient_mJ_per_K2_per_mol_of_atoms": 0.49, "density_g_per_cm3": 4.67, "volume_Å3_per_atom": 20.09, "magnetic_order": "none", "dimensions_of_bonding": 2, "is_polar": false, "nearest_neighbours_Å": {"Ni–S": 2.19, "Ni–Se": 2.35, "Nb–S": 2.43}, "neighbours": {"Ni": "2 S at 2.19 Å, 2 Se at 2.35 Å and 4 Nb at 2.79 Å [NiS₂Se₂ tetrahedron, angles 93 to 116°]", "Nb": "5 S (2 at 2.43, 2 at 2.50 and 1 at 2.54 Å), 1 Se at 2.59 Å and 2 Ni at 2.79 Å [NbS₅Se octahedron, angles 85 to 100°]", "Se": "2 Ni at 2.35 Å (93° apart) and 2 Nb at 2.59 Å", "S1": "1 Ni at 2.19 Å and 2 Nb at 2.43 Å", "S2": "3 Nb (2 at 2.50 and 1 at 2.54 Å)"}, "shortest_distances_of_other_pairs_Å": {"Ni–Ni": 3.42, "Nb–Nb": 3.42}, "lowest_mixture_of_other_formulas": [{"formula": "NiNb4S8", "space_group": "P6_3/mmc", "share_of_atoms": 0.812, "formation_energy_eV_per_atom": -1.228, "structure_is_from": "the Materials Project"}, {"formula": "NiSe2", "space_group": "Pa-3", "share_of_atoms": 0.188, "formation_energy_eV_per_atom": -0.346, "structure_is_from": "the Materials Project"}], "energy_above_that_mixture_meV_per_atom": 65}, "notes_on_the_results": {"notes": ["The states at the Fermi level are averaged over about 0.1 eV. Its bands overlap so little that this average may be what gives it most of them, so they and the Sommerfeld coefficient are only rough.", "Through its 2 Se and 2 S, Ni shares edges with 4 Nb, and corners with 2 Ni (Ni–Se–Ni 93°). Through its 1 Se and 5 S, Nb shares edges with 2 Ni and 4 Nb, and a corner with 1 Nb (Nb–Se–Nb 116°).", "The strongest bonds, judged by their lengths, form layers, and the shortest contact between those is Se–S at 3.54 Å.", "No lower state came from starting with parallel or opposed spins.", "It has no gap, as the valence and conduction bands overlap, by at least 0.13 eV."]}, "run_times": {"relaxation_and_ground_state": ["The learned potential PET-OMat, first guess at the structure, which DFT may not use (16 atoms): 7 s on 4 vCPUs (AMD EPYC).", "r²SCAN+rVV10 single point, 11 runs: from 10 s (16 atoms, 120 k-points, light settings) to 2.3 min (32 atoms, 90 k-points, spin-polarised, light settings) on 4 vCPUs, summing to 9.4 min.", "r²SCAN+rVV10 relaxation, 3 runs (16 atoms): from 50 s (225 k-points, 7 steps) to 66 s (54 k-points, 8 steps) on 4 vCPUs, summing to 3.0 min.", "r²SCAN+rVV10 single point with band energies, 3 runs (16 atoms, 160 k-points): from 26 s (bands at 40 k-points) to 57 s (bands at 22 k-points) on 4 vCPUs (Intel Xeon), summing to 2.0 min.", "r²SCAN+rVV10 single point with band energies (16 atoms, 160 k-points, bands at 429 k-points): 4 s on one H100 GPU.", "Together these used 58 vCPU-minutes and 4 s of an H100."]}}